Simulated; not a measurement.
{"material": "ScGa₃ on GaP(001)", "family": "metallic compounds on III–V and II–VI semiconductors", "design": {"semiconductor": "GaP", "face": "(001)", "contact": "ScGa3"}, "name": "ScGa₃ on GaP(001)", "semiconductor": "GaP", "semiconductor_face": "(001)", "contact": "ScGa3", "contact_structure": "relaxed from COD 1523115", "contact_space_group": "Pm-3m", "spin": "none, so any magnetic order is left out", "terminating_element": null, "segregated_element": null, "method": "Periodic cells of alternating semiconductor and contact, each with two interfaces and its own orientation of the contact, which takes the strain. The learned potential PET-MAD chose each cell's endings and arrangement. Our DFT code then relaxed all but the semiconductor's middle in r²SCAN (PAW, 480 eV). A barrier joins r²SCAN's Fermi level to the bulk's HSE06 band edges through the electrostatic potential in that middle, with spin–orbit coupling in the valence edge. It and the interface energy are means of the cell's two interfaces. The interface energy is against the bulk semiconductor and the strained contact, whose strain energy is the learned potential's, at the chemical potentials given, which are in the middle of any range that is left free, and against the pure element for any added atoms. That with no reservoir has each cell at the potentials that favour it least, of those that the two crystals allow. A relaxation has settled once its forces are under 0.12 eV/Å and the next step promises under 0.03 eV, or once they are under 0.35 eV/Å and two steps have gained under 0.03 eV.", "check_against_measurements": {"summary": "This method failed its comparison with measurements on such contacts. Against 47 published barriers of cleanly laid contacts on III–V crystals, nearly all pure metals and two on an antimony-covered face, it was 0.30 eV off (root mean square), and 0.19 eV too low on average. The difference between two contacts on one crystal was 0.22 eV off, which is worse than the 0.17 eV of predicting none, though the difference between two semiconductors under one metal did beat that. These compounds, the ordered alloys and interface energies are unchecked. So these values are this method's, and aren't known to be a real contact's.", "properties": {}}, "notes": ["every interface is clean and at 0 K; the search lets the outer 3 to 4 Å of each crystal mix, which for a reactive metal can take up most or all of the contact, as that may be only 11 Å thick", "the search is short and can miss the lowest arrangement, and the barriers have no image lowering or band bending", "the k-mesh is shifted to leave out the zone's centre, so states at a band's very edge aren't sampled; a negative barrier means that the Fermi level lies in the band, and its size is rough", "VASP supplied the band edges' small steps from the k-mesh to the true extrema, and the spin–orbit shift"], "caution": "Some of these results are doubtful; see the notes after them.", "electron_barrier_eV": 0.75, "hole_barrier_eV": 1.49, "hse06_band_gap_eV": 2.23, "interface_energy_J_per_m2": 0.58, "interface_energy_with_no_reservoir_J_per_m2": 1.48, "values_are": "means over the cells", "cells_without_a_result": 0, "barrier_standard_error_eV": 0.07, "barrier_standard_error_is": "from these cells' scatter", "chemical_potentials_against_the_elements_eV": {"Ga": -0.35, "P": -0.7, "Sc": -1.04}, "cells": [{"contact_face": "(100)", "contact_strains_percent": [-5.4, -5.4], "area_angstrom2": 59.4, "formula": "Ga68P36Sc19", "electron_barrier_eV": 0.57, "hole_barrier_eV": 1.66, "interface_energy_J_per_m2": 0.37, "depth_of_the_deepest_atom_whose_bonding_differs_from_the_bulks_angstrom": 4.1, "k_mesh": [4, 4, 1], "largest_force_eV_per_angstrom": 0.042, "relaxation_settled": true, "thickest_mixed_layer_angstrom": 1.6, "contact_atoms": 55, "contact_atoms_over_3.6_angstrom_from_the_semiconductors": 40, "structure_from_the_learned_potential": {"lattice_angstrom": [[7.707, 0.0, 0.0], [0.0, 7.707, 0.0], [-0.001, -1.947, 38.614]], "species": ["Ga", "Ga", "Ga", "Ga", "Ga", "Ga", "Ga", "Ga", "Sc", "Sc", "Sc", "Sc", "P", "P", "P", "P", "Sc", "Ga", "Ga", "Ga", "Ga", "P", "P", "P", "P", "Ga", "Ga", "Ga", "Ga", "P", "P", "P", "P", "Ga", "Ga", "Ga", "Ga", "P", "P", "P", "P", "Ga", "Ga", "Ga", "Ga", "P", "P", "P", "P", "Ga", "Ga", "Ga", "Ga", "P", "P", "P", "P", "Ga", "Ga", "Ga", "Ga", "P", "P", "P", "P", "Ga", "Ga", "Ga", "Ga", "P", "P", "P", "P", "Ga", "Ga", "Ga", "Ga", "Sc", "Sc", "P", "P", "P", "P", "Sc", "Sc", "Sc", "Sc", "Ga", "Ga", "Ga", "Ga", "Ga", "Ga", "Ga", "Ga", "Ga", "Ga", "Ga", "Ga", "Sc", "Sc", "Sc", "Sc", "Ga", "Ga", "Ga", "Ga", "Ga", "Ga", "Ga", "Ga", "Ga", "Ga", "Ga", "Ga", "Sc", "Sc", "Sc", "Sc", "Ga", "Ga", "Ga", "Ga"], "cartesian_positions_angstrom": [[7.705, 3.868, -13.843], [7.705, 0.015, -13.828], [3.85, 0.015, -13.785], [3.85, 3.869, -13.775], [5.78, 1.936, -13.776], [5.78, 5.795, -13.778], [1.923, 5.795, -13.776], [1.923, 1.936, -13.776], [5.889, 3.864, -11.674], [1.81, 3.865, -11.672], [1.88, 0.009, -11.656], [5.818, 0.007, -11.658], [-0.001, 1.914, -10.588], [0.0, 5.804, -10.583], [3.859, 5.854, -10.51], [3.858, 1.854, -10.514], [3.853, 3.85, -9.022], [1.791, 5.874, -8.996], [1.788, 1.828, -8.998], [5.923, 1.827, -8.998], [5.925, 5.873, -8.992], [1.856, 3.85, -7.526], [5.854, 3.85, -7.525], [1.905, -0.002, -7.523], [5.803, -0.003, -7.522], [3.852, 3.854, -6.055], [3.853, 0.001, -6.162], [0.001, 3.854, -6.054], [0.001, 0.001, -6.137], [3.854, 5.781, -4.769], [3.854, 1.927, -4.769], [0.0, 5.781, -4.769], [0.0, 1.927, -4.769], [5.781, 1.927, -3.406], [5.781, 5.781, -3.406], [1.927, 1.927, -3.406], [1.927, 5.781, -3.406], [5.781, 3.854, -2.044], [5.781, 0.0, -2.044], [1.927, 3.854, -2.044], [1.927, 0.0, -2.044], [0.0, 0.0, -0.681], [0.0, 3.854, -0.681], [3.854, 0.0, -0.681], [3.854, 3.854, -0.681], [0.0, 1.927, 0.681], [0.0, 5.781, 0.681], [3.854, 1.927, 0.681], [3.854, 5.781, 0.681], [1.927, 5.781, 2.044], [1.927, 1.927, 2.044], [5.781, 5.781, 2.044], [5.781, 1.927, 2.044], [1.927, 0.0, 3.406], [1.927, 3.854, 3.406], [5.781, 0.0, 3.406], [5.781, 3.854, 3.406], [3.854, 3.854, 4.769], [3.854, 0.0, 4.769], [7.708, 3.854, 4.769], [7.708, 0.0, 4.769], [3.855, 5.78, 6.144], [3.852, 1.926, 6.145], [7.704, 5.78, 6.144], [7.707, 1.926, 6.145], [1.926, 1.861, 7.491], [1.926, 5.846, 7.485], [5.78, 1.992, 7.489], [5.78, 5.715, 7.489], [1.925, 3.855, 8.752], [5.779, 7.706, 8.752], [1.925, -0.005, 8.964], [5.779, 3.853, 8.964], [7.484, 7.705, 10.241], [4.076, 7.708, 10.243], [3.631, 3.851, 10.241], [0.222, 3.854, 10.243], [5.776, 3.849, 11.769], [1.922, 7.704, 11.769], [7.704, 5.778, 11.749], [3.849, 5.779, 11.75], [-0.004, 1.926, 11.751], [3.85, 1.924, 11.75], [5.776, 5.898, 13.914], [1.921, 2.044, 13.914], [5.775, 1.806, 13.917], [1.921, 5.66, 13.917], [3.949, 3.851, 14.231], [0.096, 7.705, 14.232], [7.6, 3.851, 14.236], [3.747, 7.705, 14.234], [7.702, 1.924, 16.124], [3.847, 1.927, 16.121], [3.848, 5.778, 16.121], [7.701, 5.781, 16.124], [5.775, 3.849, 16.194], [1.922, 7.702, 16.194], [5.773, 7.704, 16.18], [1.92, 3.85, 16.18], [5.775, 1.907, 18.281], [5.775, 5.789, 18.281], [1.921, 1.935, 18.281], [1.921, 5.76, 18.282], [7.697, 3.847, 18.473], [7.708, 7.701, 18.474], [3.855, 3.847, 18.466], [3.843, 7.701, 18.464], [5.776, 3.846, 20.451], [5.776, 7.7, 20.458], [1.924, 3.846, 20.458], [1.924, 7.7, 20.451], [7.704, 1.921, 20.445], [7.704, 5.774, 20.446], [3.85, 1.92, 20.445], [3.85, 5.775, 20.442], [5.77, 1.918, 22.533], [5.766, 5.771, 22.531], [1.93, 1.917, 22.533], [1.934, 5.772, 22.531], [7.705, 3.849, 22.862], [7.704, 7.696, 22.862], [3.849, 3.842, 22.927], [3.851, 7.703, 22.928]]}, "structure_relaxed_in_r2scan": {"lattice_angstrom": [[7.707, 0.0, 0.0], [0.0, 7.707, 0.0], [-0.008, -1.946, 38.65]], "species": ["Ga", "Ga", "Ga", "Ga", "Ga", "Ga", "Ga", "Ga", "Sc", "Sc", "Sc", "Sc", "P", "P", "P", "P", "Sc", "Ga", "Ga", "Ga", "Ga", "P", "P", "P", "P", "Ga", "Ga", "Ga", "Ga", "P", "P", "P", "P", "Ga", "Ga", "Ga", "Ga", "P", "P", "P", "P", "Ga", "Ga", "Ga", "Ga", "P", "P", "P", "P", "Ga", "Ga", "Ga", "Ga", "P", "P", "P", "P", "Ga", "Ga", "Ga", "Ga", "P", "P", "P", "P", "Ga", "Ga", "Ga", "Ga", "P", "P", "P", "P", "Ga", "Ga", "Ga", "Ga", "Sc", "Sc", "P", "P", "P", "P", "Sc", "Sc", "Sc", "Sc", "Ga", "Ga", "Ga", "Ga", "Ga", "Ga", "Ga", "Ga", "Ga", "Ga", "Ga", "Ga", "Sc", "Sc", "Sc", "Sc", "Ga", "Ga", "Ga", "Ga", "Ga", "Ga", "Ga", "Ga", "Ga", "Ga", "Ga", "Ga", "Sc", "Sc", "Sc", "Sc", "Ga", "Ga", "Ga", "Ga"], "cartesian_positions_angstrom": [[7.706, 3.865, -13.825], [7.706, 0.013, -13.825], [3.852, 0.012, -13.766], [3.852, 3.866, -13.748], [5.779, 1.952, -13.763], [5.778, 5.781, -13.762], [1.926, 5.78, -13.765], [1.926, 1.953, -13.758], [5.877, 3.871, -11.652], [1.826, 3.869, -11.649], [1.872, 0.014, -11.7], [5.832, 0.012, -11.699], [-0.002, 1.894, -10.628], [0.001, 5.836, -10.638], [3.86, 5.902, -10.545], [3.854, 1.831, -10.535], [3.853, 3.865, -9.012], [1.815, 5.889, -9.072], [1.813, 1.821, -9.062], [5.893, 1.818, -9.06], [5.896, 5.891, -9.07], [1.917, 3.849, -7.494], [5.792, 3.85, -7.497], [1.899, -0.002, -7.543], [5.81, -0.002, -7.54], [3.854, 3.852, -6.045], [3.854, -0.001, -6.186], [0.0, 3.854, -6.11], [0.001, -0.0, -6.149], [3.854, 5.781, -4.769], [3.854, 1.927, -4.769], [0.0, 5.781, -4.769], [0.0, 1.927, -4.769], [5.781, 1.927, -3.406], [5.781, 5.781, -3.406], [1.927, 1.927, -3.406], [1.927, 5.781, -3.406], [5.781, 3.854, -2.044], [5.781, 0.0, -2.044], [1.927, 3.854, -2.044], [1.927, 0.0, -2.044], [0.0, 0.0, -0.681], [0.0, 3.854, -0.681], [3.854, 0.0, -0.681], [3.854, 3.854, -0.681], [0.0, 1.927, 0.681], [0.0, 5.781, 0.681], [3.854, 1.927, 0.681], [3.854, 5.781, 0.681], [1.927, 5.781, 2.044], [1.927, 1.927, 2.044], [5.781, 5.781, 2.044], [5.781, 1.927, 2.044], [1.927, 0.0, 3.406], [1.927, 3.854, 3.406], [5.781, 0.0, 3.406], [5.781, 3.854, 3.406], [3.854, 3.854, 4.769], [3.854, 0.0, 4.769], [7.708, 3.854, 4.769], [7.708, 0.0, 4.769], [3.85, 5.78, 6.131], [3.851, 1.926, 6.131], [7.706, 5.78, 6.131], [7.705, 1.927, 6.131], [1.924, 1.858, 7.497], [1.924, 5.846, 7.499], [5.778, 1.992, 7.498], [5.778, 5.712, 7.497], [1.922, 3.851, 8.744], [5.776, 7.705, 8.744], [1.922, -0.001, 8.949], [5.776, 3.852, 8.949], [7.503, 7.704, 10.236], [4.05, 7.704, 10.237], [3.648, 3.85, 10.236], [0.196, 3.85, 10.237], [5.776, 3.85, 11.818], [1.924, 7.703, 11.818], [7.701, 5.777, 11.756], [3.848, 5.776, 11.756], [-0.006, 1.922, 11.756], [3.847, 1.924, 11.755], [5.772, 5.95, 13.891], [1.918, 2.096, 13.89], [5.771, 1.747, 13.889], [1.918, 5.601, 13.89], [3.984, 3.849, 14.238], [0.13, 7.702, 14.238], [7.56, 3.849, 14.242], [3.705, 7.703, 14.241], [7.698, 1.92, 16.147], [3.844, 1.922, 16.143], [3.844, 5.774, 16.143], [7.698, 5.776, 16.148], [5.77, 3.848, 16.245], [1.918, 7.702, 16.245], [5.772, 7.702, 16.222], [1.918, 3.848, 16.222], [5.775, 1.905, 18.344], [5.77, 5.79, 18.343], [1.914, 1.936, 18.344], [1.918, 5.759, 18.344], [7.687, 3.85, 18.487], [7.709, 7.699, 18.49], [3.856, 3.847, 18.471], [3.833, 7.702, 18.467], [5.769, 3.849, 20.512], [5.77, 7.699, 20.533], [1.919, 3.849, 20.533], [1.92, 7.699, 20.512], [7.698, 1.921, 20.494], [7.698, 5.774, 20.496], [3.844, 1.92, 20.49], [3.845, 5.775, 20.496], [5.766, 1.926, 22.592], [5.766, 5.768, 22.604], [1.923, 1.913, 22.592], [1.923, 5.78, 22.604], [7.703, 3.844, 22.855], [7.693, 7.703, 22.856], [3.839, 3.843, 22.918], [3.849, 7.704, 22.922]]}}, {"contact_face": "(110)", "contact_strains_percent": [0.4, -5.4], "area_angstrom2": 89.1, "formula": "Ga98P53Sc23", "electron_barrier_eV": 0.84, "hole_barrier_eV": 1.39, "interface_energy_J_per_m2": 0.69, "rough_electron_barriers_at_the_semiconductors_upper_and_lower_faces_from_the_field_in_its_middle_eV": [0.91, 0.77], "depth_of_the_deepest_atom_whose_bonding_differs_from_the_bulks_angstrom": 4.1, "k_mesh": [4, 2, 1], "largest_force_eV_per_angstrom": 0.105, "relaxation_settled": true, "thickest_mixed_layer_angstrom": 1.3, "contact_atoms": 73, "contact_atoms_over_3.6_angstrom_from_the_semiconductors": 48, "structure_from_the_learned_potential": {"lattice_angstrom": [[7.707, 0.0, 0.0], [0.0, 11.561, 0.0], [3.581, -5.111, 36.961]], "species": ["Ga", "Ga", "Ga", "Ga", "Sc", "Sc", "Sc", "Sc", "Ga", "Ga", "Ga", "Ga", "Ga", "Ga", "Ga", "Ga", "Sc", "Sc", "Ga", "Ga", "Sc", "Sc", "Ga", "Ga", "P", "P", "P", "P", "P", "P", "Sc", "Sc", "Ga", "Ga", "Ga", "Ga", "Ga", "Ga", "P", "P", "P", "P", "P", "P", "Ga", "Ga", "Ga", "Ga", "Ga", "Ga", "P", "P", "P", "P", "P", "P", "Ga", "Ga", "Ga", "Ga", "Ga", "Ga", "P", "P", "P", "P", "P", "P", "Ga", "Ga", "Ga", "Ga", "Ga", "Ga", "P", "P", "P", "P", "P", "P", "Ga", "Ga", "Ga", "Ga", "Ga", "Ga", "P", "P", "P", "P", "P", "P", "Ga", "Ga", "Ga", "Ga", "Ga", "Ga", "P", "P", "P", "P", "P", "P", "Ga", "Ga", "Ga", "Ga", "Ga", "Ga", "P", "P", "P", "P", "P", "P", "Ga", "Ga", "Ga", "Ga", "Ga", "Ga", "P", "P", "P", "P", "P", "Ga", "Sc", "Sc", "Sc", "Sc", "Sc", "Ga", "Ga", "Ga", "Ga", "Ga", "Ga", "Ga", "Ga", "Ga", "Sc", "Ga", "Ga", "Sc", "Ga", "Ga", "Sc", "Sc", "Ga", "Ga", "Ga", "Ga", "Ga", "Ga", "Ga", "Ga", "Sc", "Sc", "Sc", "Sc", "Ga", "Ga", "Ga", "Ga", "Ga", "Ga", "Ga", "Ga", "Ga", "Ga", "Ga", "Ga"], "cartesian_positions_angstrom": [[1.879, 6.083, -15.093], [5.708, 6.058, -15.076], [1.869, 0.283, -15.154], [5.706, 0.281, -15.154], [1.863, 3.165, -15.29], [1.866, 8.981, -15.138], [5.713, 8.968, -15.122], [5.715, 3.175, -15.257], [3.732, 4.642, -13.794], [0.009, 4.66, -13.805], [3.78, 1.747, -13.818], [-0.064, 1.736, -13.83], [3.769, 7.519, -13.633], [-0.062, 10.481, -13.709], [-0.034, 7.515, -13.649], [3.79, 10.482, -13.697], [5.729, 6.16, -12.16], [1.875, 6.058, -12.067], [5.729, 8.894, -12.126], [1.862, 8.824, -12.109], [5.703, 0.46, -12.097], [1.836, 0.454, -12.1], [7.086, 3.853, -11.51], [4.433, 3.843, -11.509], [-0.098, 10.369, -11.037], [3.71, 10.367, -11.04], [3.88, 1.907, -10.415], [7.68, 1.92, -10.424], [-0.027, 5.693, -10.106], [3.831, 5.686, -10.11], [7.621, 8.172, -9.728], [3.812, 8.168, -9.738], [5.684, 10.198, -9.347], [1.832, 10.184, -9.326], [1.921, 2.001, -8.972], [5.779, 1.928, -8.912], [1.905, 5.723, -8.689], [5.756, 5.721, -8.658], [1.933, 7.777, -7.553], [5.784, 7.773, -7.536], [1.926, 0.132, -7.519], [1.924, 3.793, -7.455], [5.778, 3.772, -7.451], [5.781, 0.081, -7.481], [3.848, 0.012, -6.141], [3.855, 3.838, -6.101], [3.852, 7.712, -6.113], [0.011, 0.011, -6.141], [-0.004, 3.838, -6.1], [0.006, 7.712, -6.114], [3.854, 1.927, -4.769], [3.854, 5.781, -4.769], [3.854, 9.634, -4.769], [0.0, 1.927, -4.769], [0.0, 5.781, -4.769], [0.0, 9.634, -4.769], [5.781, 9.634, -3.406], [5.781, 1.927, -3.406], [5.781, 5.781, -3.406], [1.927, 9.634, -3.406], [1.927, 1.927, -3.406], [1.927, 5.781, -3.406], [5.781, 0.0, -2.044], [5.781, 3.854, -2.044], [5.781, 7.708, -2.044], [1.927, 0.0, -2.044], [1.927, 3.854, -2.044], [1.927, 7.708, -2.044], [0.0, 7.708, -0.681], [0.0, 0.0, -0.681], [0.0, 3.854, -0.681], [3.854, 7.708, -0.681], [3.854, 0.0, -0.681], [3.854, 3.854, -0.681], [0.0, 9.634, 0.681], [0.0, 1.927, 0.681], [0.0, 5.781, 0.681], [3.854, 9.634, 0.681], [3.854, 1.927, 0.681], [3.854, 5.781, 0.681], [1.927, 5.781, 2.044], [1.927, 9.634, 2.044], [1.927, 1.927, 2.044], [5.781, 5.781, 2.044], [5.781, 9.634, 2.044], [5.781, 1.927, 2.044], [1.927, 7.708, 3.406], [1.927, 0.0, 3.406], [1.927, 3.854, 3.406], [5.781, 7.708, 3.406], [5.781, 0.0, 3.406], [5.781, 3.854, 3.406], [3.854, 3.854, 4.769], [3.854, 7.708, 4.769], [3.854, 0.0, 4.769], [7.708, 3.854, 4.769], [7.708, 7.708, 4.769], [7.708, 0.0, 4.769], [3.841, 5.78, 6.15], [3.86, 9.634, 6.156], [3.838, 1.926, 6.15], [7.706, 5.774, 6.13], [7.735, 9.634, 6.133], [7.705, 1.933, 6.13], [5.786, 5.762, 7.474], [5.784, 1.944, 7.473], [5.813, 9.635, 7.473], [1.907, 5.798, 7.497], [1.904, 1.907, 7.499], [1.933, 9.636, 7.515], [5.876, 7.682, 8.821], [5.878, 0.025, 8.821], [1.77, 3.852, 8.857], [5.655, 3.852, 8.877], [1.923, 11.562, 8.917], [1.922, 7.705, 8.912], [3.938, 7.68, 10.119], [3.942, 0.027, 10.12], [3.644, 3.85, 10.187], [7.586, 3.85, 10.245], [-0.006, 11.494, 10.343], [7.704, 7.774, 10.34], [4.53, 9.634, 11.429], [3.632, 1.926, 11.673], [3.628, 5.774, 11.673], [7.369, 1.999, 11.75], [7.366, 5.697, 11.754], [0.368, 9.631, 12.08], [5.471, 3.847, 12.446], [5.443, 7.391, 12.782], [5.444, 0.316, 12.799], [1.571, 0.7, 12.943], [1.564, 7.005, 12.93], [2.793, 9.631, 13.004], [7.379, 2.405, 14.284], [3.557, 2.38, 14.319], [7.38, 5.282, 14.282], [3.553, 5.312, 14.318], [7.374, 10.956, 14.523], [7.371, 8.329, 14.497], [3.5, 7.954, 14.722], [3.502, 11.304, 14.735], [5.464, 3.844, 15.831], [5.544, 6.726, 15.782], [5.541, 0.966, 15.815], [1.599, 3.839, 15.872], [1.499, 6.704, 15.83], [1.506, 0.982, 15.859], [1.63, 9.626, 16.026], [5.405, 9.627, 16.016], [7.368, 5.23, 17.383], [7.368, 11.083, 17.408], [3.532, 5.283, 17.313], [3.519, 11.131, 17.418], [7.369, 2.447, 17.398], [7.372, 8.187, 17.398], [3.536, 2.404, 17.332], [3.521, 8.132, 17.404], [5.446, 0.965, 18.869], [5.446, 6.721, 18.808], [1.587, 0.976, 18.856], [1.584, 6.71, 18.801], [5.418, 3.836, 18.841], [5.423, 9.62, 18.848], [1.617, 3.837, 18.849], [1.621, 9.62, 18.864], [7.377, 2.426, 20.34], [7.377, 8.115, 20.321], [3.514, 2.421, 20.347], [3.508, 8.091, 20.351], [7.381, 11.118, 20.321], [7.375, 5.276, 20.296], [3.512, 11.152, 20.364], [3.515, 5.286, 20.302]]}, "structure_relaxed_in_r2scan": {"lattice_angstrom": [[7.707, 0.0, 0.0], [0.0, 11.561, 0.0], [3.601, -5.11, 36.93]], "species": ["Ga", "Ga", "Ga", "Ga", "Sc", "Sc", "Sc", "Sc", "Ga", "Ga", "Ga", "Ga", "Ga", "Ga", "Ga", "Ga", "Sc", "Sc", "Ga", "Ga", "Sc", "Sc", "Ga", "Ga", "P", "P", "P", "P", "P", "P", "Sc", "Sc", "Ga", "Ga", "Ga", "Ga", "Ga", "Ga", "P", "P", "P", "P", "P", "P", "Ga", "Ga", "Ga", "Ga", "Ga", "Ga", "P", "P", "P", "P", "P", "P", "Ga", "Ga", "Ga", "Ga", "Ga", "Ga", "P", "P", "P", "P", "P", "P", "Ga", "Ga", "Ga", "Ga", "Ga", "Ga", "P", "P", "P", "P", "P", "P", "Ga", "Ga", "Ga", "Ga", "Ga", "Ga", "P", "P", "P", "P", "P", "P", "Ga", "Ga", "Ga", "Ga", "Ga", "Ga", "P", "P", "P", "P", "P", "P", "Ga", "Ga", "Ga", "Ga", "Ga", "Ga", "P", "P", "P", "P", "P", "P", "Ga", "Ga", "Ga", "Ga", "Ga", "Ga", "P", "P", "P", "P", "P", "Ga", "Sc", "Sc", "Sc", "Sc", "Sc", "Ga", "Ga", "Ga", "Ga", "Ga", "Ga", "Ga", "Ga", "Ga", "Sc", "Ga", "Ga", "Sc", "Ga", "Ga", "Sc", "Sc", "Ga", "Ga", "Ga", "Ga", "Ga", "Ga", "Ga", "Ga", "Sc", "Sc", "Sc", "Sc", "Ga", "Ga", "Ga", "Ga", "Ga", "Ga", "Ga", "Ga", "Ga", "Ga", "Ga", "Ga"], "cartesian_positions_angstrom": [[1.876, 6.086, -15.074], [5.695, 6.055, -15.055], [1.87, 0.324, -15.123], [5.691, 0.316, -15.132], [1.856, 3.181, -15.179], [1.855, 9.012, -15.124], [5.71, 8.994, -15.104], [5.712, 3.182, -15.148], [3.74, 4.733, -13.762], [-0.018, 4.776, -13.79], [3.787, 1.708, -13.773], [-0.085, 1.689, -13.796], [3.767, 7.532, -13.605], [-0.075, 10.513, -13.718], [-0.041, 7.533, -13.616], [3.778, 10.513, -13.721], [5.727, 6.164, -12.137], [1.871, 6.048, -12.08], [5.724, 8.895, -12.118], [1.862, 8.822, -12.095], [5.694, 0.431, -12.051], [1.836, 0.42, -12.076], [7.111, 3.86, -11.552], [4.401, 3.851, -11.535], [-0.093, 10.408, -10.96], [3.762, 10.407, -10.985], [3.875, 1.94, -10.408], [7.7, 1.956, -10.426], [-0.027, 5.707, -10.09], [3.844, 5.705, -10.086], [7.64, 8.204, -9.701], [3.768, 8.205, -9.72], [5.69, 10.225, -9.411], [1.856, 10.274, -9.461], [1.927, 2.005, -8.982], [5.79, 1.928, -8.946], [1.908, 5.722, -8.691], [5.762, 5.748, -8.656], [1.931, 7.761, -7.544], [5.789, 7.786, -7.524], [1.921, 0.104, -7.559], [1.929, 3.797, -7.452], [5.784, 3.784, -7.464], [5.78, 0.064, -7.517], [3.842, 0.01, -6.176], [3.861, 3.838, -6.115], [3.851, 7.71, -6.133], [0.011, 0.009, -6.172], [-0.002, 3.839, -6.114], [0.008, 7.708, -6.13], [3.854, 1.927, -4.769], [3.854, 5.781, -4.769], [3.854, 9.634, -4.769], [0.0, 1.927, -4.769], [0.0, 5.781, -4.769], [0.0, 9.634, -4.769], [5.781, 9.634, -3.406], [5.781, 1.927, -3.406], [5.781, 5.781, -3.406], [1.927, 9.634, -3.406], [1.927, 1.927, -3.406], [1.927, 5.781, -3.406], [5.781, 0.0, -2.044], [5.781, 3.854, -2.044], [5.781, 7.708, -2.044], [1.927, 0.0, -2.044], [1.927, 3.854, -2.044], [1.927, 7.708, -2.044], [0.0, 7.708, -0.681], [0.0, 0.0, -0.681], [0.0, 3.854, -0.681], [3.854, 7.708, -0.681], [3.854, 0.0, -0.681], [3.854, 3.854, -0.681], [0.0, 9.634, 0.681], [0.0, 1.927, 0.681], [0.0, 5.781, 0.681], [3.854, 9.634, 0.681], [3.854, 1.927, 0.681], [3.854, 5.781, 0.681], [1.927, 5.781, 2.044], [1.927, 9.634, 2.044], [1.927, 1.927, 2.044], [5.781, 5.781, 2.044], [5.781, 9.634, 2.044], [5.781, 1.927, 2.044], [1.927, 7.708, 3.406], [1.927, 0.0, 3.406], [1.927, 3.854, 3.406], [5.781, 7.708, 3.406], [5.781, 0.0, 3.406], [5.781, 3.854, 3.406], [3.854, 3.854, 4.769], [3.854, 7.708, 4.769], [3.854, 0.0, 4.769], [7.708, 3.854, 4.769], [7.708, 7.708, 4.769], [7.708, 0.0, 4.769], [3.836, 5.777, 6.134], [3.859, 9.632, 6.144], [3.835, 1.93, 6.133], [7.705, 5.775, 6.116], [7.734, 9.632, 6.111], [7.705, 1.932, 6.115], [5.78, 5.763, 7.471], [5.78, 1.942, 7.468], [5.82, 9.63, 7.47], [1.902, 5.8, 7.506], [1.902, 1.903, 7.506], [1.926, 9.632, 7.516], [5.886, 7.686, 8.801], [5.886, 0.014, 8.788], [1.762, 3.853, 8.857], [5.665, 3.852, 8.849], [1.919, 11.551, 8.887], [1.92, 7.708, 8.893], [3.942, 7.694, 10.097], [3.946, 0.018, 10.082], [3.657, 3.85, 10.166], [7.559, 3.848, 10.268], [-0.006, 11.48, 10.338], [7.706, 7.805, 10.351], [4.47, 9.639, 11.464], [3.636, 1.878, 11.589], [3.631, 5.814, 11.62], [7.343, 1.989, 11.737], [7.33, 5.696, 11.76], [0.253, 9.65, 12.083], [5.356, 3.836, 12.524], [5.459, 7.392, 12.758], [5.456, 0.334, 12.778], [1.613, 0.839, 13.035], [1.599, 6.909, 13.01], [2.66, 9.65, 12.987], [7.332, 2.378, 14.345], [3.582, 2.343, 14.452], [7.346, 5.326, 14.329], [3.561, 5.367, 14.423], [7.384, 10.978, 14.512], [7.382, 8.317, 14.495], [3.528, 8.019, 14.72], [3.532, 11.266, 14.741], [5.48, 3.855, 15.878], [5.551, 6.755, 15.819], [5.55, 0.958, 15.88], [1.599, 3.843, 15.898], [1.522, 6.719, 15.883], [1.529, 0.987, 15.938], [1.62, 9.639, 16.05], [5.459, 9.643, 16.078], [7.377, 5.242, 17.393], [7.396, 11.097, 17.459], [3.538, 5.299, 17.314], [3.535, 11.116, 17.472], [7.373, 2.444, 17.402], [7.389, 8.174, 17.42], [3.543, 2.39, 17.318], [3.533, 8.158, 17.434], [5.46, 0.975, 18.916], [5.458, 6.731, 18.847], [1.599, 0.993, 18.903], [1.593, 6.706, 18.815], [5.418, 3.845, 18.828], [5.432, 9.617, 18.905], [1.645, 3.847, 18.858], [1.629, 9.616, 18.912], [7.386, 2.42, 20.397], [7.391, 8.148, 20.342], [3.524, 2.402, 20.421], [3.514, 8.131, 20.356], [7.388, 11.084, 20.335], [7.386, 5.272, 20.296], [3.524, 11.115, 20.359], [3.519, 5.302, 20.323]]}}, {"contact_face": "(100)", "contact_strains_percent": [5.8, 5.8], "area_angstrom2": 74.3, "formula": "Ga78P45Sc19", "electron_barrier_eV": 0.68, "hole_barrier_eV": 1.55, "interface_energy_J_per_m2": 0.6, "rough_electron_barriers_at_the_semiconductors_upper_and_lower_faces_from_the_field_in_its_middle_eV": [0.84, 0.53], "k_mesh": [4, 4, 1], "largest_force_eV_per_angstrom": 0.081, "relaxation_settled": true, "thickest_mixed_layer_angstrom": 0.0, "contact_atoms": 57, "contact_atoms_over_3.6_angstrom_from_the_semiconductors": 38, "structure_from_the_learned_potential": {"lattice_angstrom": [[3.854, 7.707, 0.0], [-7.707, 3.854, 0.0], [-2.276, 4.762, 37.644]], "species": ["Ga", "Ga", "Ga", "Ga", "Ga", "Ga", "Ga", "Ga", "Ga", "Ga", "Sc", "Sc", "Sc", "Sc", "Sc", "P", "P", "P", "P", "P", "Ga", "Ga", "Ga", "Ga", "Ga", "P", "P", "P", "P", "P", "Ga", "Ga", "Ga", "Ga", "Ga", "P", "P", "P", "P", "P", "Ga", "Ga", "Ga", "Ga", "Ga", "P", "P", "P", "P", "P", "Ga", "Ga", "Ga", "Ga", "Ga", "P", "P", "P", "P", "P", "Ga", "Ga", "Ga", "Ga", "Ga", "P", "P", "P", "P", "P", "Ga", "Ga", "Ga", "Ga", "Ga", "P", "P", "P", "P", "P", "Ga", "Ga", "Ga", "Ga", "Ga", "P", "P", "P", "P", "P", "Ga", "Ga", "Ga", "Ga", "Ga", "P", "P", "Sc", "P", "P", "P", "Sc", "Sc", "Sc", "Ga", "Ga", "Ga", "Sc", "Sc", "Ga", "Ga", "Ga", "Ga", "Ga", "Ga", "Ga", "Ga", "Ga", "Ga", "Ga", "Ga", "Ga", "Sc", "Sc", "Sc", "Sc", "Ga", "Ga", "Ga", "Ga", "Ga", "Ga", "Ga", "Ga", "Ga", "Ga", "Ga", "Ga", "Sc", "Sc", "Sc", "Sc"], "cartesian_positions_angstrom": [[1.295, 7.851, -13.933], [-0.475, 3.499, -13.796], [-5.004, 8.388, -13.796], [-1.777, 6.253, -13.727], [-2.348, 9.35, -13.735], [0.061, 0.346, -13.644], [-3.464, 4.231, -13.643], [-5.525, 5.837, -13.534], [0.632, 5.676, -12.918], [0.075, 9.635, -12.669], [-5.771, 3.808, -11.584], [-1.861, 4.005, -11.323], [2.051, 7.737, -11.24], [-5.821, 7.594, -11.213], [-1.942, 7.742, -11.281], [-3.846, 9.618, -10.445], [-3.851, 5.778, -10.468], [-0.026, 1.937, -10.421], [0.028, 5.829, -10.398], [-3.829, 1.923, -10.239], [-5.763, 5.743, -8.874], [-2.001, 9.638, -8.836], [1.984, 5.773, -8.841], [-1.842, 1.939, -8.796], [-2.01, 5.788, -8.826], [-5.78, 7.688, -7.512], [-1.939, 7.708, -7.484], [1.936, 7.696, -7.483], [-1.92, 3.868, -7.478], [-5.785, 3.852, -7.497], [-0.003, 7.706, -6.115], [-3.858, 3.853, -6.112], [-3.863, 7.707, -6.11], [0.005, 0.001, -6.105], [0.009, 3.859, -6.112], [-3.854, 1.927, -4.769], [-3.854, 5.781, -4.769], [-3.854, 9.634, -4.769], [0.0, 1.927, -4.769], [0.0, 5.781, -4.769], [1.927, 5.781, -3.406], [-1.927, 1.927, -3.406], [-1.927, 5.781, -3.406], [-1.927, 9.634, -3.406], [-5.781, 5.781, -3.406], [1.927, 7.708, -2.044], [-1.927, 3.854, -2.044], [-1.927, 7.708, -2.044], [-5.781, 3.854, -2.044], [1.927, 3.854, -2.044], [-3.854, 7.708, -0.681], [0.0, 0.0, -0.681], [0.0, 3.854, -0.681], [0.0, 7.708, -0.681], [-3.854, 3.854, -0.681], [-3.854, 9.634, 0.681], [0.0, 1.927, 0.681], [0.0, 5.781, 0.681], [0.0, 9.634, 0.681], [-3.854, 5.781, 0.681], [-1.927, 5.781, 2.044], [-1.927, 9.634, 2.044], [-5.781, 5.781, 2.044], [1.927, 5.781, 2.044], [-1.927, 1.927, 2.044], [-1.927, 7.708, 3.406], [-5.781, 3.854, 3.406], [1.927, 3.854, 3.406], [1.927, 7.708, 3.406], [-1.927, 3.854, 3.406], [0.0, 3.854, 4.769], [0.0, 7.708, 4.769], [-3.854, 3.854, 4.769], [-3.854, 7.708, 4.769], [-3.854, 11.561, 4.769], [0.018, 5.772, 6.148], [0.006, 9.637, 6.129], [-3.857, 5.78, 6.139], [-3.867, 9.629, 6.139], [-0.01, 1.934, 6.158], [-1.923, 5.784, 7.468], [-1.927, 9.646, 7.455], [-5.775, 5.782, 7.496], [-1.943, 1.872, 7.512], [1.934, 5.815, 7.529], [-1.75, 7.72, 8.804], [-2.069, 3.841, 8.84], [-5.949, 3.846, 8.842], [-5.648, 7.71, 8.886], [1.927, 7.703, 8.948], [-0.022, 3.887, 9.926], [-4.162, 3.792, 10.23], [-3.479, 7.754, 10.251], [0.055, 7.715, 10.371], [3.785, 7.716, 10.396], [-3.882, 5.833, 11.56], [0.017, 5.638, 11.608], [-2.023, 3.984, 11.811], [-0.089, 2.003, 11.739], [-3.679, 9.631, 11.765], [-3.851, 1.931, 11.793], [-5.733, 7.696, 11.835], [-1.781, 10.263, 13.681], [-1.926, 1.202, 13.733], [-6.551, 5.765, 13.931], [-4.794, 9.476, 13.968], [-0.865, 7.571, 14.024], [-3.674, 6.506, 14.103], [0.088, 4.858, 14.192], [-2.669, 3.853, 14.462], [-3.783, 11.445, 15.632], [1.073, 6.85, 15.874], [-2.834, 8.618, 15.852], [0.079, 9.578, 15.909], [-4.825, 4.63, 15.883], [-0.648, 2.678, 15.9], [-5.645, 7.61, 15.991], [-1.781, 5.802, 16.091], [-0.828, 7.661, 17.914], [-4.704, 9.591, 17.83], [-2.796, 3.766, 17.839], [-6.631, 5.691, 17.874], [0.154, 4.754, 17.918], [-3.77, 6.686, 17.932], [2.077, 8.574, 17.898], [-1.884, 10.499, 17.878], [1.152, 6.607, 19.893], [-2.862, 8.626, 19.851], [-0.99, 2.891, 19.835], [-4.602, 4.659, 19.822], [-1.735, 5.838, 19.889], [-5.779, 7.508, 19.917], [0.093, 9.496, 19.866], [-3.64, 11.666, 19.83], [-0.866, 7.689, 21.794], [-4.702, 9.527, 21.731], [-2.797, 3.708, 21.788], [-6.654, 5.748, 21.895], [0.015, 4.748, 21.87], [-3.742, 6.634, 21.739], [2.131, 8.545, 21.766], [-1.853, 10.529, 21.741]]}, "structure_relaxed_in_r2scan": {"lattice_angstrom": [[3.854, 7.707, 0.0], [-7.707, 3.854, 0.0], [-2.255, 4.793, 37.658]], "species": ["Ga", "Ga", "Ga", "Ga", "Ga", "Ga", "Ga", "Ga", "Ga", "Ga", "Sc", "Sc", "Sc", "Sc", "Sc", "P", "P", "P", "P", "P", "Ga", "Ga", "Ga", "Ga", "Ga", "P", "P", "P", "P", "P", "Ga", "Ga", "Ga", "Ga", "Ga", "P", "P", "P", "P", "P", "Ga", "Ga", "Ga", "Ga", "Ga", "P", "P", "P", "P", "P", "Ga", "Ga", "Ga", "Ga", "Ga", "P", "P", "P", "P", "P", "Ga", "Ga", "Ga", "Ga", "Ga", "P", "P", "P", "P", "P", "Ga", "Ga", "Ga", "Ga", "Ga", "P", "P", "P", "P", "P", "Ga", "Ga", "Ga", "Ga", "Ga", "P", "P", "P", "P", "P", "Ga", "Ga", "Ga", "Ga", "Ga", "P", "P", "Sc", "P", "P", "P", "Sc", "Sc", "Sc", "Ga", "Ga", "Ga", "Sc", "Sc", "Ga", "Ga", "Ga", "Ga", "Ga", "Ga", "Ga", "Ga", "Ga", "Ga", "Ga", "Ga", "Ga", "Sc", "Sc", "Sc", "Sc", "Ga", "Ga", "Ga", "Ga", "Ga", "Ga", "Ga", "Ga", "Ga", "Ga", "Ga", "Ga", "Sc", "Sc", "Sc", "Sc"], "cartesian_positions_angstrom": [[1.289, 7.814, -13.934], [-0.33, 3.439, -13.78], [-5.067, 8.46, -13.829], [-1.832, 6.204, -13.685], [-2.254, 9.275, -13.695], [0.041, 0.299, -13.648], [-3.516, 4.227, -13.654], [-5.561, 5.851, -13.535], [0.56, 5.694, -12.852], [0.176, 9.641, -12.659], [-5.741, 3.801, -11.603], [-1.821, 3.992, -11.383], [2.121, 7.714, -11.274], [-5.82, 7.598, -11.248], [-1.881, 7.721, -11.27], [-3.82, 9.612, -10.439], [-3.854, 5.765, -10.487], [-0.027, 1.941, -10.423], [0.022, 5.826, -10.373], [-3.841, 1.931, -10.252], [-5.762, 5.744, -8.901], [-2.001, 9.65, -8.852], [1.995, 5.78, -8.867], [-1.852, 1.958, -8.833], [-2.031, 5.796, -8.843], [-5.777, 7.692, -7.523], [-1.943, 7.718, -7.485], [1.934, 7.709, -7.499], [-1.924, 3.875, -7.477], [-5.785, 3.862, -7.494], [-0.001, 7.706, -6.138], [-3.856, 3.852, -6.128], [-3.865, 7.706, -6.13], [-0.002, 0.002, -6.127], [0.012, 3.86, -6.134], [-3.854, 1.927, -4.769], [-3.854, 5.781, -4.769], [-3.854, 9.634, -4.769], [0.0, 1.927, -4.769], [0.0, 5.781, -4.769], [1.927, 5.781, -3.406], [-1.927, 1.927, -3.406], [-1.927, 5.781, -3.406], [-1.927, 9.634, -3.406], [-5.781, 5.781, -3.406], [1.927, 7.708, -2.044], [-1.927, 3.854, -2.044], [-1.927, 7.708, -2.044], [-5.781, 3.854, -2.044], [1.927, 3.854, -2.044], [-3.854, 7.708, -0.681], [0.0, 0.0, -0.681], [0.0, 3.854, -0.681], [0.0, 7.708, -0.681], [-3.854, 3.854, -0.681], [-3.854, 9.634, 0.681], [0.0, 1.927, 0.681], [0.0, 5.781, 0.681], [0.0, 9.634, 0.681], [-3.854, 5.781, 0.681], [-1.927, 5.781, 2.044], [-1.927, 9.634, 2.044], [-5.781, 5.781, 2.044], [1.927, 5.781, 2.044], [-1.927, 1.927, 2.044], [-1.927, 7.708, 3.406], [-5.781, 3.854, 3.406], [1.927, 3.854, 3.406], [1.927, 7.708, 3.406], [-1.927, 3.854, 3.406], [0.0, 3.854, 4.769], [0.0, 7.708, 4.769], [-3.854, 3.854, 4.769], [-3.854, 7.708, 4.769], [-3.854, 11.561, 4.769], [0.018, 5.774, 6.132], [0.008, 9.637, 6.121], [-3.85, 5.779, 6.122], [-3.864, 9.631, 6.128], [-0.004, 1.933, 6.146], [-1.918, 5.777, 7.476], [-1.926, 9.637, 7.466], [-5.765, 5.781, 7.498], [-1.939, 1.885, 7.521], [1.932, 5.808, 7.53], [-1.775, 7.713, 8.807], [-2.037, 3.848, 8.833], [-5.928, 3.843, 8.828], [-5.645, 7.71, 8.861], [1.916, 7.702, 8.927], [0.007, 3.867, 9.947], [-4.133, 3.796, 10.226], [-3.535, 7.741, 10.248], [0.035, 7.702, 10.373], [3.79, 7.716, 10.369], [-3.9, 5.826, 11.59], [0.013, 5.636, 11.617], [-2.02, 3.973, 11.827], [-0.107, 1.975, 11.725], [-3.642, 9.652, 11.748], [-3.843, 1.91, 11.801], [-5.738, 7.72, 11.893], [-1.737, 10.243, 13.724], [-1.932, 1.208, 13.755], [-6.623, 5.792, 13.913], [-4.784, 9.565, 13.923], [-0.845, 7.573, 14.018], [-3.653, 6.482, 14.145], [0.073, 4.879, 14.223], [-2.728, 3.839, 14.405], [-3.778, 11.444, 15.642], [1.084, 6.856, 15.871], [-2.799, 8.6, 15.85], [0.091, 9.552, 15.885], [-4.888, 4.632, 15.844], [-0.704, 2.71, 15.907], [-5.605, 7.671, 15.943], [-1.79, 5.746, 16.09], [-0.843, 7.671, 17.904], [-4.691, 9.593, 17.845], [-2.803, 3.764, 17.863], [-6.63, 5.674, 17.869], [0.179, 4.747, 17.879], [-3.773, 6.677, 17.883], [2.067, 8.593, 17.881], [-1.871, 10.502, 17.849], [1.162, 6.623, 19.898], [-2.885, 8.635, 19.821], [-0.982, 2.899, 19.844], [-4.643, 4.678, 19.833], [-1.74, 5.786, 19.85], [-5.762, 7.506, 19.904], [0.075, 9.452, 19.853], [-3.663, 11.613, 19.84], [-0.85, 7.668, 21.763], [-4.688, 9.55, 21.756], [-2.814, 3.717, 21.775], [-6.613, 5.739, 21.896], [0.019, 4.74, 21.87], [-3.701, 6.64, 21.733], [2.125, 8.584, 21.775], [-1.835, 10.521, 21.751]]}}, {"contact_face": "(110)", "contact_strains_percent": [0.4, -5.4], "area_angstrom2": 89.1, "formula": "Ga99P54Sc23", "electron_barrier_eV": 0.89, "hole_barrier_eV": 1.35, "interface_energy_J_per_m2": 0.68, "rough_electron_barriers_at_the_semiconductors_upper_and_lower_faces_from_the_field_in_its_middle_eV": [0.81, 0.96], "k_mesh": [6, 2, 1], "largest_force_eV_per_angstrom": 0.092, "relaxation_settled": true, "thickest_mixed_layer_angstrom": 0.0, "contact_atoms": 74, "contact_atoms_over_3.6_angstrom_from_the_semiconductors": 51, "structure_from_the_learned_potential": {"lattice_angstrom": [[3.854, 3.854, 0.0], [-11.561, 11.561, 0.0], [-3.172, 6.32, 37.607]], "species": ["Ga", "Ga", "Ga", "Ga", "Sc", "Sc", "Sc", "Sc", "Ga", "Ga", "Ga", "Ga", "Ga", "Ga", "Ga", "Ga", "Ga", "Ga", "Sc", "Sc", "Sc", "Ga", "Sc", "Sc", "P", "P", "P", "P", "P", "P", "Ga", "Ga", "Ga", "Ga", "Ga", "Ga", "P", "P", "P", "P", "P", "P", "Ga", "Ga", "Ga", "Ga", "Ga", "Ga", "P", "P", "P", "P", "P", "P", "Ga", "Ga", "Ga", "Ga", "Ga", "Ga", "P", "P", "P", "P", "P", "P", "Ga", "Ga", "Ga", "Ga", "Ga", "Ga", "P", "P", "P", "P", "P", "P", "Ga", "Ga", "Ga", "Ga", "Ga", "Ga", "P", "P", "P", "P", "P", "P", "Ga", "Ga", "Ga", "Ga", "Ga", "Ga", "P", "P", "P", "P", "P", "P", "Ga", "Ga", "Ga", "Ga", "Ga", "Ga", "P", "P", "P", "P", "P", "P", "Ga", "Ga", "Ga", "Ga", "Ga", "Ga", "P", "P", "P", "P", "Sc", "Sc", "P", "P", "Ga", "Ga", "Ga", "Sc", "Sc", "Sc", "Sc", "Ga", "Ga", "Ga", "Ga", "Ga", "Ga", "Ga", "Ga", "Ga", "Sc", "Sc", "Sc", "Ga", "Ga", "Sc", "Ga", "Ga", "Ga", "Ga", "Ga", "Ga", "Ga", "Ga", "Ga", "Ga", "Ga", "Ga", "Ga", "Ga", "Sc", "Sc", "Sc", "Sc", "Ga", "Ga", "Ga", "Ga", "Ga", "Ga", "Ga", "Ga"], "cartesian_positions_angstrom": [[-11.106, 12.012, -15.002], [-5.608, 6.212, -15.062], [-2.512, 3.271, -15.009], [-8.271, 8.987, -14.922], [-0.707, 5.325, -15.11], [-6.437, 10.955, -14.987], [-3.599, 8.054, -15.026], [2.314, 2.435, -14.89], [-6.574, 13.495, -13.732], [-3.38, 5.516, -13.84], [-4.052, 10.561, -13.667], [-0.151, 2.876, -13.47], [1.801, 4.892, -13.464], [-1.5, 7.386, -13.268], [-5.999, 8.673, -13.112], [-8.229, 10.489, -12.596], [-8.541, 12.926, -12.33], [-0.654, 5.165, -12.266], [-11.095, 11.84, -12.172], [-5.726, 5.979, -12.119], [-2.829, 3.514, -11.987], [-3.773, 7.822, -11.746], [-5.633, 11.597, -11.446], [1.519, 3.686, -10.931], [-3.775, 5.705, -10.389], [-7.726, 9.521, -10.403], [-3.862, 9.751, -10.326], [-0.053, 1.86, -10.173], [-7.707, 13.678, -10.254], [0.072, 5.817, -10.102], [-5.74, 5.793, -8.926], [-5.796, 9.548, -8.924], [-9.559, 9.719, -8.903], [-1.941, 5.814, -8.871], [-9.627, 13.362, -8.785], [-1.848, 1.956, -8.685], [-5.783, 11.555, -7.588], [1.925, 3.802, -7.45], [-5.772, 7.687, -7.516], [-1.941, 7.736, -7.525], [-9.606, 11.516, -7.425], [-1.948, 3.91, -7.448], [-7.72, 7.703, -6.155], [-7.65, 11.559, -6.119], [-0.036, 7.711, -6.117], [-3.849, 7.716, -6.132], [-0.0, -0.006, -6.098], [-0.008, 3.861, -6.099], [-7.708, 9.634, -4.769], [-7.708, 13.488, -4.769], [-3.854, 5.781, -4.769], [-3.854, 9.634, -4.769], [0.0, 1.927, -4.769], [0.0, 5.781, -4.769], [-5.781, 5.781, -3.406], [-5.781, 9.634, -3.406], [1.927, 5.781, -3.406], [-1.927, 5.781, -3.406], [-9.634, 9.634, -3.406], [1.927, 1.927, -3.406], [-5.781, 7.708, -2.044], [-5.781, 11.561, -2.044], [-1.927, 3.854, -2.044], [-1.927, 7.708, -2.044], [-9.634, 11.561, -2.044], [1.927, 3.854, -2.044], [0.0, 7.708, -0.681], [-3.854, 7.708, -0.681], [0.0, 0.0, -0.681], [0.0, 3.854, -0.681], [-3.854, 11.561, -0.681], [-7.708, 11.561, -0.681], [-3.854, 5.781, 0.681], [-3.854, 9.634, 0.681], [0.0, 1.927, 0.681], [0.0, 5.781, 0.681], [-7.708, 9.634, 0.681], [-7.708, 13.488, 0.681], [1.927, 5.781, 2.044], [-1.927, 5.781, 2.044], [-9.634, 9.634, 2.044], [1.927, 1.927, 2.044], [-5.781, 5.781, 2.044], [-5.781, 9.634, 2.044], [-1.927, 3.854, 3.406], [-1.927, 7.708, 3.406], [-9.634, 11.561, 3.406], [1.927, 3.854, 3.406], [-5.781, 7.708, 3.406], [-5.781, 11.561, 3.406], [0.0, 0.0, 4.769], [0.0, 3.854, 4.769], [-3.854, 11.561, 4.769], [-7.708, 11.561, 4.769], [0.0, 7.708, 4.769], [-3.854, 7.708, 4.769], [-0.013, 1.931, 6.153], [0.011, 5.775, 6.153], [-7.723, 9.638, 6.138], [-7.755, 13.494, 6.133], [-3.807, 5.773, 6.133], [-3.84, 9.629, 6.137], [-1.88, 9.577, 7.442], [-9.683, 9.691, 7.443], [-5.78, 9.634, 7.458], [1.898, 2.003, 7.531], [-1.897, 5.705, 7.532], [-1.927, 1.928, 7.538], [-5.711, 7.665, 8.792], [-5.854, 11.6, 8.796], [-9.748, 11.591, 8.842], [-1.813, 7.676, 8.842], [1.883, 3.899, 8.959], [-1.887, 3.809, 8.96], [-3.852, 11.559, 9.967], [-3.699, 7.794, 10.128], [-7.866, 11.461, 10.132], [-0.057, 0.072, 10.322], [0.055, 7.639, 10.327], [0.0, 3.855, 10.42], [-7.748, 13.471, 11.537], [-3.809, 5.797, 11.546], [-3.956, 9.622, 11.658], [-7.607, 9.631, 11.671], [-5.77, 11.848, 11.917], [-5.796, 7.399, 11.928], [-0.162, 5.803, 11.864], [0.162, 1.905, 11.862], [-1.924, 1.924, 13.139], [-6.742, 14.333, 13.636], [-4.813, 4.937, 13.659], [-9.035, 12.689, 13.645], [-2.529, 6.589, 13.66], [-0.005, 3.863, 13.704], [-5.761, 9.626, 13.914], [-7.704, 7.712, 14.05], [-2.608, 3.958, 14.712], [2.596, 3.75, 14.709], [-6.402, 12.076, 14.981], [-5.136, 7.191, 15.015], [-3.28, 9.146, 15.216], [-8.237, 10.118, 15.216], [-0.569, 6.036, 15.52], [0.556, 1.677, 15.484], [-6.864, 14.462, 16.63], [-4.686, 4.811, 16.674], [-1.925, 1.939, 16.745], [-2.834, 6.789, 16.693], [-8.718, 12.489, 16.644], [-7.674, 7.695, 16.808], [0.02, 3.856, 16.759], [-5.754, 9.624, 16.776], [-5.237, 7.205, 18.188], [-8.23, 10.142, 18.088], [0.454, 1.424, 18.208], [-2.308, 4.385, 18.131], [-3.292, 9.122, 18.14], [-6.278, 12.044, 18.111], [2.358, 3.36, 18.152], [-0.428, 6.32, 18.292], [-7.707, 7.712, 19.66], [-10.597, 10.551, 19.61], [-1.916, 1.956, 19.686], [-4.765, 4.834, 19.683], [-5.758, 9.609, 19.632], [-8.711, 12.516, 19.598], [0.029, 3.86, 19.707], [-2.849, 6.764, 19.701], [-3.306, 9.193, 21.18], [-6.281, 12.04, 21.003], [2.43, 3.33, 21.12], [-0.44, 6.299, 21.233], [-5.221, 7.243, 21.192], [-8.192, 10.162, 21.104], [0.468, 1.41, 21.138], [-2.342, 4.338, 21.174]]}, "structure_relaxed_in_r2scan": {"lattice_angstrom": [[3.854, 3.854, 0.0], [-11.561, 11.561, 0.0], [-3.167, 6.354, 37.652]], "species": ["Ga", "Ga", "Ga", "Ga", "Sc", "Sc", "Sc", "Sc", "Ga", "Ga", "Ga", "Ga", "Ga", "Ga", "Ga", "Ga", "Ga", "Ga", "Sc", "Sc", "Sc", "Ga", "Sc", "Sc", "P", "P", "P", "P", "P", "P", "Ga", "Ga", "Ga", "Ga", "Ga", "Ga", "P", "P", "P", "P", "P", "P", "Ga", "Ga", "Ga", "Ga", "Ga", "Ga", "P", "P", "P", "P", "P", "P", "Ga", "Ga", "Ga", "Ga", "Ga", "Ga", "P", "P", "P", "P", "P", "P", "Ga", "Ga", "Ga", "Ga", "Ga", "Ga", "P", "P", "P", "P", "P", "P", "Ga", "Ga", "Ga", "Ga", "Ga", "Ga", "P", "P", "P", "P", "P", "P", "Ga", "Ga", "Ga", "Ga", "Ga", "Ga", "P", "P", "P", "P", "P", "P", "Ga", "Ga", "Ga", "Ga", "Ga", "Ga", "P", "P", "P", "P", "P", "P", "Ga", "Ga", "Ga", "Ga", "Ga", "Ga", "P", "P", "P", "P", "Sc", "Sc", "P", "P", "Ga", "Ga", "Ga", "Sc", "Sc", "Sc", "Sc", "Ga", "Ga", "Ga", "Ga", "Ga", "Ga", "Ga", "Ga", "Ga", "Sc", "Sc", "Sc", "Ga", "Ga", "Sc", "Ga", "Ga", "Ga", "Ga", "Ga", "Ga", "Ga", "Ga", "Ga", "Ga", "Ga", "Ga", "Ga", "Ga", "Sc", "Sc", "Sc", "Sc", "Ga", "Ga", "Ga", "Ga", "Ga", "Ga", "Ga", "Ga"], "cartesian_positions_angstrom": [[-11.125, 12.02, -15.003], [-5.572, 6.137, -15.063], [-2.541, 3.279, -15.027], [-8.29, 8.982, -14.97], [-0.666, 5.277, -15.15], [-6.446, 10.941, -14.983], [-3.624, 8.035, -14.982], [2.323, 2.422, -14.891], [-6.545, 13.484, -13.704], [-3.244, 5.573, -13.742], [-4.03, 10.557, -13.66], [-0.152, 2.876, -13.537], [1.81, 4.869, -13.493], [-1.373, 7.501, -13.416], [-6.02, 8.68, -13.126], [-8.23, 10.441, -12.537], [-8.522, 12.886, -12.321], [-0.737, 5.243, -12.295], [-11.109, 11.869, -12.175], [-5.68, 6.005, -12.158], [-2.791, 3.47, -11.996], [-3.72, 7.827, -11.805], [-5.572, 11.539, -11.482], [1.412, 3.638, -11.027], [-3.763, 5.694, -10.391], [-7.737, 9.504, -10.354], [-3.851, 9.732, -10.327], [-0.076, 1.849, -10.146], [-7.747, 13.715, -10.26], [0.052, 5.779, -10.112], [-5.723, 5.799, -8.946], [-5.791, 9.551, -8.929], [-9.593, 9.72, -8.913], [-1.943, 5.82, -8.873], [-9.635, 13.394, -8.787], [-1.889, 1.955, -8.7], [-5.791, 11.558, -7.588], [1.913, 3.817, -7.446], [-5.775, 7.685, -7.516], [-1.941, 7.745, -7.526], [-9.619, 11.528, -7.429], [-1.953, 3.912, -7.451], [-7.728, 7.701, -6.172], [-7.659, 11.556, -6.136], [-0.036, 7.713, -6.131], [-3.854, 7.716, -6.145], [-0.008, -0.005, -6.111], [-0.017, 3.858, -6.113], [-7.708, 9.634, -4.769], [-7.708, 13.488, -4.769], [-3.854, 5.781, -4.769], [-3.854, 9.634, -4.769], [0.0, 1.927, -4.769], [0.0, 5.781, -4.769], [-5.781, 5.781, -3.406], [-5.781, 9.634, -3.406], [1.927, 5.781, -3.406], [-1.927, 5.781, -3.406], [-9.634, 9.634, -3.406], [1.927, 1.927, -3.406], [-5.781, 7.708, -2.044], [-5.781, 11.561, -2.044], [-1.927, 3.854, -2.044], [-1.927, 7.708, -2.044], [-9.634, 11.561, -2.044], [1.927, 3.854, -2.044], [0.0, 7.708, -0.681], [-3.854, 7.708, -0.681], [0.0, 0.0, -0.681], [0.0, 3.854, -0.681], [-3.854, 11.561, -0.681], [-7.708, 11.561, -0.681], [-3.854, 5.781, 0.681], [-3.854, 9.634, 0.681], [0.0, 1.927, 0.681], [0.0, 5.781, 0.681], [-7.708, 9.634, 0.681], [-7.708, 13.488, 0.681], [1.927, 5.781, 2.044], [-1.927, 5.781, 2.044], [-9.634, 9.634, 2.044], [1.927, 1.927, 2.044], [-5.781, 5.781, 2.044], [-5.781, 9.634, 2.044], [-1.927, 3.854, 3.406], [-1.927, 7.708, 3.406], [-9.634, 11.561, 3.406], [1.927, 3.854, 3.406], [-5.781, 7.708, 3.406], [-5.781, 11.561, 3.406], [0.0, 0.0, 4.769], [0.0, 3.854, 4.769], [-3.854, 11.561, 4.769], [-7.708, 11.561, 4.769], [0.0, 7.708, 4.769], [-3.854, 7.708, 4.769], [-0.009, 1.931, 6.14], [0.009, 5.776, 6.139], [-7.722, 9.64, 6.13], [-7.757, 13.494, 6.12], [-3.806, 5.774, 6.119], [-3.844, 9.628, 6.129], [-1.878, 9.586, 7.441], [-9.687, 9.678, 7.446], [-5.782, 9.635, 7.473], [1.9, 1.994, 7.531], [-1.9, 5.715, 7.529], [-1.927, 1.928, 7.524], [-5.712, 7.662, 8.786], [-5.854, 11.603, 8.795], [-9.761, 11.585, 8.824], [-1.808, 7.683, 8.821], [1.883, 3.901, 8.936], [-1.887, 3.809, 8.936], [-3.852, 11.554, 9.976], [-3.694, 7.799, 10.121], [-7.885, 11.452, 10.133], [-0.063, 0.077, 10.32], [0.057, 7.635, 10.316], [-0.003, 3.857, 10.404], [-7.77, 13.469, 11.506], [-3.784, 5.801, 11.503], [-3.99, 9.626, 11.66], [-7.585, 9.612, 11.69], [-5.802, 11.873, 11.914], [-5.779, 7.35, 11.945], [-0.187, 5.795, 11.844], [0.185, 1.925, 11.845], [-1.928, 1.934, 13.079], [-6.719, 14.312, 13.629], [-4.81, 4.956, 13.651], [-9.051, 12.691, 13.623], [-2.504, 6.598, 13.62], [0.0, 3.864, 13.756], [-5.75, 9.634, 13.919], [-7.71, 7.74, 13.994], [-2.604, 3.964, 14.727], [2.611, 3.762, 14.705], [-6.371, 12.094, 15.005], [-5.163, 7.18, 15.027], [-3.272, 9.142, 15.205], [-8.244, 10.141, 15.201], [-0.567, 6.066, 15.495], [0.552, 1.652, 15.479], [-6.823, 14.453, 16.686], [-4.72, 4.819, 16.737], [-1.926, 1.941, 16.768], [-2.847, 6.772, 16.702], [-8.714, 12.515, 16.672], [-7.685, 7.706, 16.78], [0.016, 3.856, 16.741], [-5.738, 9.607, 16.772], [-5.251, 7.219, 18.228], [-8.214, 10.134, 18.149], [0.446, 1.409, 18.241], [-2.333, 4.397, 18.169], [-3.302, 9.14, 18.173], [-6.27, 12.046, 18.16], [2.36, 3.337, 18.169], [-0.419, 6.318, 18.307], [-7.682, 7.725, 19.658], [-10.615, 10.56, 19.642], [-1.921, 1.925, 19.734], [-4.741, 4.832, 19.714], [-5.742, 9.64, 19.663], [-8.709, 12.51, 19.662], [0.011, 3.851, 19.689], [-2.823, 6.767, 19.725], [-3.284, 9.196, 21.167], [-6.273, 12.05, 21.081], [2.423, 3.345, 21.138], [-0.452, 6.28, 21.293], [-5.207, 7.258, 21.187], [-8.209, 10.136, 21.118], [0.465, 1.412, 21.179], [-2.378, 4.328, 21.169]]}}], "notes_on_the_results": {"notes": ["in 1 of its 4 cells the two crystals have mixed, so the interface isn't abrupt: the barrier there is that of the mixed layer found, and not of the contact's own crystal and face, and the interface energy includes the heat of that reaction, as far as this thin cell and short search let it go", "the search could add or remove atoms at the chemical potentials given, as if from a reservoir, and the interface energy includes what that gained; had the two crystals been their only source, with pure elements left over, the same cells would give 1.48 J/m², or less if those elements reacted in turn"]}, "run_times": ["structure search with the learned potential PET-MAD, 5 runs (123 to 176 atoms): 477 to 1,167 s each on 16 vCPUs (AMD EPYC, Intel Xeon).", "r²SCAN relaxation in our DFT code, 4 runs (123 to 176 atoms): 124 to 338 s each on 16 vCPUs (AMD EPYC, Intel Xeon).", "r²SCAN single point in our DFT code (123 atoms): 612 s on 16 vCPUs (Intel Xeon).", "r²SCAN single point in our DFT code, 2 runs (142 to 174 atoms): 236 to 368 s each on 16 vCPUs (Intel Xeon).", "r²SCAN single point in our DFT code (176 atoms): 153 s on 60 vCPUs (AMD EPYC)."]}